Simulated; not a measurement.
{"material": "GaAs/Hg₀.₀₆₂₅Zn₀.₉₃₇₅Se on GaAs(110)", "family": "junctions between semiconductors of different families", "design": {"substrate": "GaAs", "face": "110", "first": "GaAs", "second": "Hg0.0625Zn0.9375Se"}, "junction": "GaAs/Hg₀.₀₆₂₅Zn₀.₉₃₇₅Se on GaAs(110)", "substrate": "GaAs", "face": "110", "method": "VASP. Each layer is strained to the substrate's lattice and relaxed in r²SCAN+rVV10. Its band edges are HSE06's, plus the shift that spin–orbit coupling gives the valence edge in r²SCAN. A superlattice of the two, relaxed in r²SCAN, lines them up. An alloy's conduction edge is the centre of its lowest unfolded valley. Its valence edge comes from the centre of its cell's three top levels, split again by the standard three-band formula, with its parents' calculated splitting under this strain and the cell's own strength of spin–orbit coupling.", "check_against_measurements": {"summary": "Against 14 measured junctions between families, the barrier for holes missed by 0.38 eV on average and by up to 0.75. Ten have germanium or its tin alloy as one side, six of them from one laboratory, and all ten steps came out too large in size. Only two join a III–V to a II–VI, and both came out about 0.2 eV too small. The other two, with silicon and copper chloride, came out 0.6 eV too small, and silicon-rich layers were left out of these rules after that was seen. Ten were measured on (001), where the offset depends on the interface's make-up, and all were calculated on (110). Barriers for electrons missed by 0.34 on average, their changes were no better than predicting none, and the gaps weren't scored.", "properties": {"barrier for holes": {"bar": "missed, with values 0.38 eV off on average against a bar of 0.34, though its error in a change is 0.17 where predicting no change has 0.49", "least_change_taken_as_resolved": "0.65 eV"}}, "failed": {"barrier for electrons": "an error in a change of 0.34 eV, against a bar of 0.17 and 0.33 for predicting no change"}}, "limits": "The atoms are at rest and the interfaces abrupt. Each layer is taken as coherent and uniform, whether or not it could be grown so. This method's gaps are mostly too small, by up to about 0.3 eV in cubic III–V compounds, 0.5 in cubic II–VI ones and 0.9 in ZnO, so it can close a narrow gap that is really open. Real interfaces between families mix and dope each other, which is left out. Against the centre of the top levels in cells of 256 atoms, in r²SCAN without spin–orbit coupling, an alloy's valence edge was mostly within 0.04 eV, but up to 0.12 too low in alloys of very unlike anions, whose highest, partly localised level lay up to 0.18 above it. The small cell also mixes the valleys, so the conduction edge can lie 0.3 eV above the cell's lowest level, and is then uncertain by about 0.1.", "definition": "A barrier is the step in energy that a carrier meets in passing from the first layer into the second, as the mean of the superlattice's two interfaces. For electrons it is the second layer's conduction edge less the first's, and for holes the first layer's valence edge less the second's.", "barriers_eV": {"HSE06": {"electrons": -0.035, "holes": 0.814}, "HSE06 with spin–orbit coupling": {"electrons": -0.035, "holes": 0.809}}, "alignment_as_calculated": "of type II, with electrons in the second layer and holes in the first, whose edges lie 1.27 eV apart, though its smaller barrier is near enough to zero for the method's error to change the type", "first_layer": {"material": "GaAs", "cell": "four atoms", "unstrained_a_by_Vegards_law_A": 5.651, "mean_strain_in_plane_percent": 0.0, "strain_along_growth_axis_percent": -0.0, "mean_tensile_stress_in_plane_GPa": -0.0, "mean_bond_lengths_A": {"Ga–As": 2.447}, "band_gap_eV": {"HSE06": 1.412, "HSE06 with spin–orbit coupling": 1.304}, "HSE06_valleys_above_conduction_edge_eV": {"Γ": [-0.0], "L": [0.35, 0.35, 0.35, 0.35], "Δ": [0.62, 0.62, 0.62], "X": [0.65, 0.65, 0.65]}, "r2SCAN_splitting_of_top_two_valence_bands_eV": 0.0, "structure_before_relaxing": {"cell_A": [[3.996, 0.0, 0.0], [0.0, 5.651, 0.0], [0.0, 0.0, 3.996]], "symbols": ["Ga", "As", "Ga", "As"], "positions_A": [[0.0, 0.0, 0.999], [0.0, 1.413, 2.997], [1.998, 2.826, 2.997], [1.998, 4.238, 0.999]]}, "structure_after_relaxing": {"cell_A": [[3.996, 0.0, 0.0], [0.0, 5.651, 0.0], [0.0, 0.0, 3.996]], "symbols": ["Ga", "As", "Ga", "As"], "positions_A": [[0.0, 0.0, 0.999], [0.0, 1.413, 2.997], [1.998, 2.826, 2.997], [1.998, 4.238, 0.999]]}}, "second_layer": {"material": "Hg0.0625Zn0.9375Se", "cell": "one special quasirandom structure of 32 atoms", "unstrained_a_by_Vegards_law_A": 5.679, "mean_strain_in_plane_percent": -0.49, "strain_along_growth_axis_percent": 0.34, "mean_tensile_stress_in_plane_GPa": -0.6, "mean_bond_lengths_A": {"Hg–Se": 2.616, "Zn–Se": 2.444}, "band_gap_eV": {"HSE06": 2.191, "HSE06 with spin–orbit coupling": 2.078}, "HSE06_valleys_above_conduction_edge_eV": {"Γ": [0.0], "L": [1.29, 1.29, 1.23, 1.23], "X": [1.57, 1.57, 1.53], "Δ": [1.68, 1.68, 1.62]}, "splitting_of_top_two_valence_bands_from_its_parents_under_this_strain_eV": 0.034, "small_cells_own_highest_level_above_the_valence_edge_eV": -0.0, "structure_before_relaxing": {"cell_A": [[7.992, 0.0, 0.0], [0.0, 11.302, 0.0], [0.0, 0.0, 8.055]], "symbols": ["Hg", "Se", "Zn", "Se", "Zn", "Se", "Zn", "Se", "Zn", "Se", "Zn", "Se", "Zn", "Se", "Zn", "Se", "Zn", "Se", "Zn", "Se", "Zn", "Se", "Zn", "Se", "Zn", "Se", "Zn", "Se", "Zn", "Se", "Zn", "Se"], "positions_A": [[0.0, 0.0, 1.007], [0.0, 1.413, 3.021], [1.998, 2.826, 3.021], [1.998, 4.238, 1.007], [0.0, 0.0, 5.034], [0.0, 1.413, 7.048], [1.998, 2.826, 7.048], [1.998, 4.238, 5.034], [0.0, 5.651, 1.007], [0.0, 7.064, 3.021], [1.998, 8.476, 3.021], [1.998, 9.889, 1.007], [0.0, 5.651, 5.034], [0.0, 7.064, 7.048], [1.998, 8.476, 7.048], [1.998, 9.889, 5.034], [3.996, 0.0, 1.007], [3.996, 1.413, 3.021], [5.994, 2.826, 3.021], [5.994, 4.238, 1.007], [3.996, 0.0, 5.034], [3.996, 1.413, 7.048], [5.994, 2.826, 7.048], [5.994, 4.238, 5.034], [3.996, 5.651, 1.007], [3.996, 7.064, 3.021], [5.994, 8.476, 3.021], [5.994, 9.889, 1.007], [3.996, 5.651, 5.034], [3.996, 7.064, 7.048], [5.994, 8.476, 7.048], [5.994, 9.889, 5.034]]}, "structure_after_relaxing": {"cell_A": [[7.992, 0.0, 0.0], [0.0, 11.302, 0.0], [0.0, 0.0, 8.058]], "symbols": ["Hg", "Se", "Zn", "Se", "Zn", "Se", "Zn", "Se", "Zn", "Se", "Zn", "Se", "Zn", "Se", "Zn", "Se", "Zn", "Se", "Zn", "Se", "Zn", "Se", "Zn", "Se", "Zn", "Se", "Zn", "Se", "Zn", "Se", "Zn", "Se"], "positions_A": [[-0.0, 0.008, 1.007], [-0.0, 1.523, 3.142], [2.026, 2.864, 3.031], [1.999, 4.242, 1.007], [0.0, -0.003, 5.037], [-0.0, 1.523, 6.931], [2.026, 2.864, 7.042], [2.01, 4.262, 5.037], [0.0, 5.657, 1.007], [0.0, 7.056, 3.025], [2.013, 8.446, 3.05], [2.115, 9.771, 1.007], [0.0, 5.654, 5.037], [0.0, 7.056, 7.048], [2.013, 8.446, 7.023], [1.997, 9.885, 5.037], [3.996, 0.007, 1.007], [3.996, 1.41, 3.019], [5.966, 2.864, 3.031], [5.992, 4.242, 1.007], [3.996, 0.004, 5.037], [3.996, 1.41, 7.054], [5.966, 2.864, 7.042], [5.982, 4.262, 5.037], [3.996, 5.653, 1.007], [3.996, 7.029, 3.035], [5.979, 8.446, 3.05], [5.876, 9.771, 1.007], [3.996, 5.652, 5.037], [3.996, 7.029, 7.038], [5.979, 8.446, 7.023], [5.994, 9.885, 5.037]]}}, "superlattice_before_relaxing": {"cell_A": [[7.992, 0.0, 0.0], [0.0, 11.302, 0.0], [0.0, 0.0, 32.1]], "symbols": ["Ga", "As", "Ga", "As", "Ga", "As", "Ga", "As", "Ga", "As", "Ga", "As", "Ga", "As", "Ga", "As", "Ga", "As", "Ga", "As", "Ga", "As", "Ga", "As", "Ga", "As", "Ga", "As", "Ga", "As", "Ga", "As", "Ga", "As", "Ga", "As", "Ga", "As", "Ga", "As", "Ga", "As", "Ga", "As", "Ga", "As", "Ga", "As", "Ga", "As", "Ga", "As", "Ga", "As", "Ga", "As", "Ga", "As", "Ga", "As", "Ga", "As", "Ga", "As", "Hg", "Se", "Zn", "Se", "Zn", "Se", "Zn", "Se", "Zn", "Se", "Zn", "Se", "Zn", "Se", "Zn", "Se", "Zn", "Se", "Zn", "Se", "Zn", "Se", "Zn", "Se", "Zn", "Se", "Zn", "Se", "Zn", "Se", "Zn", "Se", "Hg", "Se", "Zn", "Se", "Zn", "Se", "Zn", "Se", "Zn", "Se", "Zn", "Se", "Zn", "Se", "Zn", "Se", "Zn", "Se", "Zn", "Se", "Zn", "Se", "Zn", "Se", "Zn", "Se", "Zn", "Se", "Zn", "Se", "Zn", "Se"], "positions_A": [[0.0, 0.0, 0.999], [0.0, 1.413, 2.997], [1.998, 2.826, 2.997], [1.998, 4.238, 0.999], [0.0, 0.0, 4.995], [0.0, 1.413, 6.993], [1.998, 2.826, 6.993], [1.998, 4.238, 4.995], [0.0, 0.0, 8.991], [0.0, 1.413, 10.989], [1.998, 2.826, 10.989], [1.998, 4.238, 8.991], [0.0, 0.0, 12.987], [0.0, 1.413, 14.984], [1.998, 2.826, 14.984], [1.998, 4.238, 12.987], [0.0, 5.651, 0.999], [0.0, 7.064, 2.997], [1.998, 8.476, 2.997], [1.998, 9.889, 0.999], [0.0, 5.651, 4.995], [0.0, 7.064, 6.993], [1.998, 8.476, 6.993], [1.998, 9.889, 4.995], [0.0, 5.651, 8.991], [0.0, 7.064, 10.989], [1.998, 8.476, 10.989], [1.998, 9.889, 8.991], [0.0, 5.651, 12.987], [0.0, 7.064, 14.984], [1.998, 8.476, 14.984], [1.998, 9.889, 12.987], [3.996, 0.0, 0.999], [3.996, 1.413, 2.997], [5.994, 2.826, 2.997], [5.994, 4.238, 0.999], [3.996, 0.0, 4.995], [3.996, 1.413, 6.993], [5.994, 2.826, 6.993], [5.994, 4.238, 4.995], [3.996, 0.0, 8.991], [3.996, 1.413, 10.989], [5.994, 2.826, 10.989], [5.994, 4.238, 8.991], [3.996, 0.0, 12.987], [3.996, 1.413, 14.984], [5.994, 2.826, 14.984], [5.994, 4.238, 12.987], [3.996, 5.651, 0.999], [3.996, 7.064, 2.997], [5.994, 8.476, 2.997], [5.994, 9.889, 0.999], [3.996, 5.651, 4.995], [3.996, 7.064, 6.993], [5.994, 8.476, 6.993], [5.994, 9.889, 4.995], [3.996, 5.651, 8.991], [3.996, 7.064, 10.989], [5.994, 8.476, 10.989], [5.994, 9.889, 8.991], [3.996, 5.651, 12.987], [3.996, 7.064, 14.984], [5.994, 8.476, 14.984], [5.994, 9.889, 12.987], [7.992, 0.008, 16.991], [7.992, 1.523, 19.125], [2.026, 2.864, 19.015], [1.999, 4.242, 16.991], [0.0, 11.299, 21.02], [7.992, 1.523, 22.915], [2.026, 2.864, 23.025], [2.01, 4.262, 21.02], [0.0, 5.657, 16.991], [0.0, 7.056, 19.008], [2.013, 8.446, 19.033], [2.115, 9.771, 16.991], [0.0, 5.654, 21.02], [0.0, 7.056, 23.031], [2.013, 8.446, 23.007], [1.997, 9.885, 21.02], [3.996, 0.007, 16.991], [3.996, 1.41, 19.003], [5.966, 2.864, 19.015], [5.992, 4.242, 16.991], [3.996, 0.004, 21.02], [3.996, 1.41, 23.037], [5.966, 2.864, 23.025], [5.982, 4.262, 21.02], [3.996, 5.653, 16.991], [3.996, 7.029, 19.018], [5.979, 8.446, 19.033], [5.876, 9.771, 16.991], [3.996, 5.652, 21.02], [3.996, 7.029, 23.021], [5.979, 8.446, 23.007], [5.994, 9.885, 21.02], [7.992, 0.008, 25.049], [7.992, 1.523, 27.183], [2.026, 2.864, 27.073], [1.999, 4.242, 25.049], [0.0, 11.299, 29.078], [7.992, 1.523, 30.973], [2.026, 2.864, 31.084], [2.01, 4.262, 29.078], [0.0, 5.657, 25.049], [0.0, 7.056, 27.067], [2.013, 8.446, 27.092], [2.115, 9.771, 25.049], [0.0, 5.654, 29.078], [0.0, 7.056, 31.09], [2.013, 8.446, 31.065], [1.997, 9.885, 29.078], [3.996, 0.007, 25.049], [3.996, 1.41, 27.061], [5.966, 2.864, 27.073], [5.992, 4.242, 25.049], [3.996, 0.004, 29.078], [3.996, 1.41, 31.096], [5.966, 2.864, 31.084], [5.982, 4.262, 29.078], [3.996, 5.653, 25.049], [3.996, 7.029, 27.077], [5.979, 8.446, 27.092], [5.876, 9.771, 25.049], [3.996, 5.652, 29.078], [3.996, 7.029, 31.08], [5.979, 8.446, 31.065], [5.994, 9.885, 29.078]]}, "superlattice_after_relaxing": {"cell_A": [[7.992, 0.0, 0.0], [0.0, 11.302, 0.0], [0.0, 0.0, 32.1]], "symbols": ["Ga", "As", "Ga", "As", "Ga", "As", "Ga", "As", "Ga", "As", "Ga", "As", "Ga", "As", "Ga", "As", "Ga", "As", "Ga", "As", "Ga", "As", "Ga", "As", "Ga", "As", "Ga", "As", "Ga", "As", "Ga", "As", "Ga", "As", "Ga", "As", "Ga", "As", "Ga", "As", "Ga", "As", "Ga", "As", "Ga", "As", "Ga", "As", "Ga", "As", "Ga", "As", "Ga", "As", "Ga", "As", "Ga", "As", "Ga", "As", "Ga", "As", "Ga", "As", "Hg", "Se", "Zn", "Se", "Zn", "Se", "Zn", "Se", "Zn", "Se", "Zn", "Se", "Zn", "Se", "Zn", "Se", "Zn", "Se", "Zn", "Se", "Zn", "Se", "Zn", "Se", "Zn", "Se", "Zn", "Se", "Zn", "Se", "Zn", "Se", "Hg", "Se", "Zn", "Se", "Zn", "Se", "Zn", "Se", "Zn", "Se", "Zn", "Se", "Zn", "Se", "Zn", "Se", "Zn", "Se", "Zn", "Se", "Zn", "Se", "Zn", "Se", "Zn", "Se", "Zn", "Se", "Zn", "Se", "Zn", "Se"], "positions_A": [[0.0, 0.007, 1.077], [0.0, 1.505, 2.994], [1.999, 2.918, 2.988], [1.999, 4.278, 0.97], [0.0, 0.081, 4.981], [-0.0, 1.502, 6.967], [1.999, 2.911, 6.987], [1.999, 4.32, 4.991], [-0.0, 0.08, 8.945], [-0.0, 1.487, 10.934], [1.998, 2.9, 10.974], [1.999, 4.323, 8.984], [-0.0, 0.074, 12.92], [-0.0, 1.587, 14.814], [2.046, 2.879, 14.898], [2.009, 4.341, 12.954], [0.0, 5.66, 1.053], [0.0, 7.151, 2.986], [1.998, 8.565, 2.988], [1.996, 9.929, 0.974], [0.0, 5.733, 4.984], [-0.0, 7.146, 6.983], [1.998, 8.558, 6.989], [1.998, 9.97, 4.992], [-0.0, 5.735, 8.983], [0.0, 7.148, 10.981], [1.995, 8.566, 10.988], [1.996, 9.973, 8.984], [-0.0, 5.742, 12.984], [-0.0, 7.088, 15.011], [2.01, 8.452, 14.92], [2.001, 9.97, 12.999], [3.996, 0.006, 1.057], [3.996, 1.502, 2.985], [5.993, 2.918, 2.988], [5.993, 4.278, 0.97], [3.996, 0.082, 4.984], [3.996, 1.496, 6.983], [5.992, 2.911, 6.987], [5.993, 4.32, 4.991], [3.996, 0.08, 8.979], [3.996, 1.486, 10.979], [5.994, 2.9, 10.974], [5.993, 4.323, 8.984], [3.996, 0.089, 12.989], [3.996, 1.438, 15.02], [5.946, 2.879, 14.898], [5.982, 4.341, 12.954], [3.996, 5.66, 1.064], [3.996, 7.152, 2.991], [5.993, 8.565, 2.988], [5.996, 9.929, 0.974], [3.996, 5.732, 4.983], [3.996, 7.146, 6.977], [5.993, 8.558, 6.989], [5.994, 9.97, 4.992], [3.996, 5.736, 8.972], [3.996, 7.164, 10.956], [5.997, 8.566, 10.988], [5.995, 9.973, 8.984], [3.996, 5.752, 12.939], [3.996, 7.058, 14.979], [5.981, 8.452, 14.92], [5.991, 9.97, 12.999], [7.992, 0.085, 16.824], [7.992, 1.407, 19.128], [2.017, 2.756, 19.02], [1.998, 4.186, 17.006], [-0.0, 11.207, 21.035], [7.992, 1.425, 22.939], [2.024, 2.774, 23.018], [2.009, 4.174, 21.017], [-0.0, 5.65, 16.948], [-0.0, 6.967, 19.03], [2.011, 8.356, 19.046], [2.09, 9.737, 17.023], [-0.0, 5.569, 21.038], [-0.0, 6.971, 23.048], [2.016, 8.362, 23.016], [2.0, 9.797, 21.028], [3.996, -0.018, 16.954], [3.996, 1.32, 19.022], [5.975, 2.756, 19.02], [5.994, 4.186, 17.006], [3.996, -0.08, 21.034], [3.996, 1.323, 23.049], [5.968, 2.774, 23.018], [5.982, 4.174, 21.017], [3.996, 5.648, 16.938], [3.996, 6.942, 19.03], [5.98, 8.356, 19.045], [5.902, 9.737, 17.023], [3.996, 5.568, 21.033], [3.996, 6.937, 23.042], [5.976, 8.362, 23.016], [5.991, 9.797, 21.028], [7.992, -0.056, 25.105], [7.992, 1.449, 27.252], [2.026, 2.79, 27.087], [1.997, 4.149, 25.052], [0.0, 11.211, 29.138], [7.992, 1.365, 31.115], [1.998, 2.821, 31.151], [2.004, 4.173, 29.101], [0.0, 5.571, 25.064], [0.0, 6.972, 27.079], [2.017, 8.358, 27.088], [2.114, 9.692, 25.056], [0.0, 5.572, 29.089], [0.0, 7.027, 31.08], [1.996, 8.488, 31.144], [1.999, 9.803, 29.065], [3.996, -0.071, 25.067], [3.996, 1.336, 27.074], [5.966, 2.79, 27.087], [5.995, 4.149, 25.052], [3.996, -0.085, 29.078], [3.996, 1.363, 31.074], [5.994, 2.821, 31.151], [5.988, 4.173, 29.101], [3.996, 5.562, 25.073], [3.996, 6.93, 27.108], [5.974, 8.358, 27.088], [5.878, 9.692, 25.056], [3.996, 5.569, 29.13], [3.996, 7.038, 31.1], [5.996, 8.488, 31.144], [5.993, 9.803, 29.065]]}, "run_times": ["r²SCAN+rVV10 relaxation of a strained layer in VASP, 2 runs (4 to 32 atoms): 31 to 1,296 s each on 16 vCPUs (AMD EPYC).", "r²SCAN and HSE06 levels of a strained layer in VASP, 2 runs (4 to 32 atoms): 118 to 2,524 s each on 16 vCPUs (AMD EPYC).", "r²SCAN levels of a strained layer, without and with spin–orbit coupling, in VASP, 2 runs (4 to 32 atoms): 30 to 806 s each on 16 vCPUs (AMD EPYC).", "r²SCAN relaxation of the superlattice in VASP (128 atoms): 3,211 s on 60 vCPUs (AMD EPYC)."]}